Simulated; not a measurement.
{"fragment": "AlH(EtCp)", "formula": "AlC7H10", "abbreviations": {"EtCp": "ethylcyclopentadienyl, C7H9"}, "face": "NiAl(110)", "about": "Part of a network of reactions for the thermal atomic layer deposition of NiAl on itself. The slab was cut from the crystal at rev-vdW-DF2's lattice (a = 2.881 Å), and is 6.2 Å thick, with its lowest 50% of atoms held and Al and Ni outermost. In rev-vdW-DF2 it had the lowest surface energy of 8 endings of 5 low-index faces that aren't polar, each in its smallest cell, at chemical potentials midway between those of the film's equilibria with its two neighbouring solids. In rev-vdW-DF2's tests of this slab with Cl, CO and an adatom, a finer k-mesh than the energies' moved an energy of adsorption by up to 0.02 eV (1.2%), a wider cell (where the site was the same) by 0.01 eV (1.1%), and more held layers by 0.04 eV (2.9%), where the percentages are of those energies' mean size.", "method": "Plane-wave PAW DFT. rev-vdW-DF2 made the structures and vibrations, from starts that learned potentials proposed, and r²SCAN+rVV10, optB88-vdW and RPBE are single points on those structures. optB88-vdW is close kin to rev-vdW-DF2, so their agreement shows little, and RPBE has no dispersion, so it binds large fragments too weakly. A star marks what is adsorbed. Each fragment is alone in its cell on a clean face, where a film that grows is crowded and rough. Energies are electronic, with no zero-point energy unless they say so. The slab is Al32Ni32, with its lowest 32 atoms held, in a cell of 0.94 nm² by 25 Å, with a dipole correction. Its k-mesh is 2×2 shifted for structures and 3×3 for energies, which are extrapolated from a Gaussian smearing of 0.2 eV. Each energy had a search for lower electronic states. rev-vdW-DF2's also tested for a magnet, and the other methods have spin only where it found one. Free molecules and solids were relaxed in rev-vdW-DF2 too, in cells and meshes of their own, and each method has one cutoff for them and the slab. Atoms count as bonded within 1.22 times the sum of their covalent radii plus 0.1 Å, and hollows of different stacking aren't told apart. Wavenumbers are with the slab held still, so by the reduced mass the stretch of a bond to one of its atoms is too low, by up to about half where that atom is much the lighter.", "search": "The learned potential PET-MAD relaxed 112 starts, which were made by docking it at random sites. It then tried 96 changes to the lowest. Another learned potential relaxed 144 more starts. DFT relaxed 5 of the proposed structures.", "known_errors": ["Against 9 binding energies of H, O and small molecules on Ru, Rh and Ir, derived from measurements, the mean absolute error was 0.33 eV (29% of the mean size) in rev-vdW-DF2, 0.49 (43%) in r²SCAN+rVV10, 0.33 (29%) in optB88-vdW and 0.29 (25%) in RPBE. In rev-vdW-DF2, all of them were too strong. RPBE's error is mostly that of NH₃ and two alkanes, which it binds too weakly or not at all. In rev-vdW-DF2, 7 differences between them of over 0.2 eV (0.61 on average) were 25% off, and 100% had the right sign. So rev-vdW-DF2 missed our pass mark (0.2 eV and 25%, with differences under 50% off and 85% right in sign). Trends between faces are barely tested. No measured case had a halogen, a precursor or a large ligand, or was on Mo or a compound.", "In all 26 whole reactions that were checked against tabulated enthalpies (of metal halides, carbonyls and RuO₄), all four methods put the way from the gaseous precursor to the film too far uphill, by a mean 1.6 to 1.9 eV a molecule (47% to 57% of the mean size). Their spread doesn't show this error, and how it's shared among the steps is unknown.", "A random 75 early fragments were searched again, about three times as hard and from another seed. In rev-vdW-DF2 that found a state over 0.1 eV lower (3% of a mean formation energy) in 6 of them, by at most 0.8 eV. The larger ones among them had had about 50 to 65 starts on PET-MAD, where later ones have 112."], "first_starts_that_became_something_else_on_PET-MAD": {"Al(EtCp)* + H*": 52, "AlH(cyclo[C(CH2CH3)CCHCHCH])* + H*": 1}, "formation_energy_eV": {"reaction": "Al(solid) + 7 CH4(g) → AlH(EtCp)* + 9 H2(g)", "rev-vdW-DF2": 5.63, "r²SCAN+rVV10": 6.31, "optB88-vdW": 5.49, "RPBE": 7.55, "range": "2.06 eV, 33% of their mean size (0.82 eV without RPBE)", "signs": "agree"}, "in_rev-vdW-DF2": {"bonded": "Al to 2 Al and 2 Ni; H to 1 Al", "bonds_to_the_slab_Å": {"Al1–Ni(s)": [2.44, 2.47], "Al1–Al(s)": [2.68, 2.95], "H18–Al(s)": [1.71]}, "own_bonds_Å": {"C2–C6": 1.53, "Al1–C9": 2.33, "C6–C9": 1.5, "Al1–C10": 2.17, "C9–C10": 1.43, "Al1–C12": 2.19, "C10–C12": 1.44, "Al1–C14": 2.39, "C12–C14": 1.43, "Al1–C16": 2.45, "C9–C16": 1.43, "C14–C16": 1.41, "Al1–H18": 1.85}, "bader_charge_e": 0.19, "bader_charges_e": {"Al1": 1.78, "C2": 0.03, "C6": 0.06, "C9": -0.18, "C10": -0.27, "C12": -0.28, "C14": -0.16, "C16": -0.16}, "work_function_eV": {"clean": 4.89, "with_it": 4.12}, "d_band_centre_of_the_bonded_atoms_when_clean_eV": -1.53, "largest_move_of_a_slab_atom_Å": 0.13, "wavenumbers_cm-1": "28 38 39 68 101 134 165 178 196 217 239 311 412 452 481 593 595 616 756 776 786 838 846 878 902 944 972 1017 1042 1045 1049 1062 1196 1217 1249 1297 1341 1354 1362 1398 1413 1423 1440 1449 1466 2893 2924 2932 2988 3014 3113 3129 3138 3149", "poses_and_their_eV_above_it_on_the_structures_mesh": [["Al to 2 Al and 2 Ni; H to 1 Al", 0.0], ["Al to 2 Al and 2 Ni; H to 1 Al", 0.02]], "structure_Å": "Al1 0.00 0.00 1.85; C2 -0.92 -3.27 3.88; H3 -0.38 -3.21 4.84; H4 -1.46 -4.23 3.86; H5 -0.17 -3.29 3.07; C6 -1.90 -2.11 3.71; H7 -2.48 -2.26 2.78; H8 -2.63 -2.12 4.53; C9 -1.25 -0.76 3.66; C10 0.11 -0.44 3.97; H11 0.88 -1.15 4.28; C12 0.30 0.97 3.79; H13 1.23 1.52 3.96; C14 -0.96 1.53 3.42; H15 -1.14 2.57 3.17; C16 -1.89 0.47 3.33; H17 -2.93 0.57 3.01; H18 1.54 -1.02 1.78; Al(s) -1.82 1.33 -0.04; Al(s) 1.66 -1.13 0.08; Ni(s) 0.66 1.28 -0.16; Ni(s) -0.94 -1.00 -0.16"}, "doubts": ["Some of these results are doubtful; see the notes after them."], "notes_on_the_results": {"doubts": ["In DFT 3 of its 5 starts didn't stay whole, and the lowest of those became Al(EtCp)* + H*, so this minimum may be a high and short-lived one, whose energy is no guide to how strongly the face binds it."]}, "run_times": ["a search for a fragment's poses with the learned potential PET-MAD (82 atoms): 917 s on 16 vCPUs (AMD EPYC).", "relaxations with a learned potential, and not DFT (82 atoms): 36 s on one shared H100.", "rev-vdW-DF2 relaxation of a slab, 6 runs (64 to 82 atoms): 23 to 309 s each on 16 vCPUs (AMD EPYC).", "rev-vdW-DF2 single point on a slab, with a search for lower electronic states, 3 runs (64 to 82 atoms): 12 to 169 s each on 16 vCPUs (AMD EPYC).", "r²SCAN+rVV10 single point on a slab, with a search for lower electronic states, 2 runs (64 to 82 atoms): 68 to 177 s each on 16 vCPUs (AMD EPYC).", "optB88-vdW single point on a slab, with a search for lower electronic states, 2 runs (64 to 82 atoms): 25 to 45 s each on 16 vCPUs (AMD EPYC).", "RPBE single point on a slab, with a search for lower electronic states, 2 runs (64 to 82 atoms): 17 to 36 s each on 16 vCPUs (AMD EPYC).", "rev-vdW-DF2 force constants of an adsorbate by finite differences in the DFT code, 3 runs (82 atoms): 402 to 716 s each on 16 vCPUs (AMD EPYC)."]}